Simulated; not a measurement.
{"formula": "AgZnGaTe3", "space_group": "Cm", "property": "point defect", "of": {"defect": "Si on Ga's site"}, "method": {"name": "HSE06 supercell at one k-point, with the atoms held where r²SCAN+rVV10 left them after a search in PBEsol, and corrected for its size", "program": "VASP 6.6.1, with our DFT code for the band gap and the permittivities, and pydefect 0.10.1 for the correction", "known_error": "Twenty donors' levels were 0.13 eV from measured ones on average, but the eight deeper than 0.1 eV were 0.3 off and the worst 1.2."}, "notes": ["Charges from +1 to −1 were calculated, in a supercell of 48 atoms whose images lie 10.7 Å apart. There, at one mean-value k-point, away from Γ, VASP relaxed nine defect structures with PBEsol, and then, with r²SCAN+rVV10, the best at each charge that the defect held. A relaxation stops, often at its first step in the second functional, once it is predicted to gain under 4 meV more in the first or 8 meV in the second, and that gain is counted. One that runs out of steps may have up to 50 meV left. The size correction (after Kumagai and Oba) uses a static permittivity of 10.5 to 11.2 by axis, from our DFT code's perturbation theory with r²SCAN. That functional gives this crystal a direct gap of only 0.53 eV, so the permittivity is a rough one, from a coarse k-mesh that avoids the points of high symmetry.", "Only the nearest neighbours are listed, so longer bonds may be left out.", "The remaining notes are on the crystal's structure and ground state.", "r²SCAN+rVV10 puts Cu's and Ag's filled d levels too high, so such a compound's gap is typically 0.6 to 1.1 eV too narrow, and can close.", "With spin–orbit coupling a gap in r²SCAN+rVV10 is usually too narrow, so it needn't be nearer the real one than the gap without."], "structure": {"cell": {"a": 14.475, "b": 4.325, "c": 6.264, "beta": 115.54}, "sites": [["Ag", "2a", 0, 0, 0], ["Zn", "2a", 0.3327, 0, 0.3272], ["Ga", "2a", 0.6645, 0, 0.6748], ["Te", "2a", 0.1719, 0, 0.4286], ["Te", "2a", 0.4971, 0, 0.7254], ["Te", "2a", 0.8269, 0, 0.0819]], "relaxed_in": "r²SCAN+rVV10", "starting_structure": "a calculated one, made by putting other elements into a structure from the Materials Project or the Crystallography Open Database and relaxing it with the learned potential PET-OMat"}, "values": {"host_band_gap_eV": 0.98, "stable_charges": [1, 0], "transition_levels": [{"charges": "+1/0", "above_valence_band_eV": 0.96, "below_conduction_band_eV": 0.01}]}, "ground_state": {"method": "r²SCAN+rVV10", "program": "our DFT code", "energy_above_hull_meV_per_atom": 17, "magnetic_order": "none"}, "notes_on_the_results": {"notes": ["VASP then ran HSE06 on three of the defect's structures and on the perfect cell, with the atoms held. Those are the states that were stable in r²SCAN or might become so, and the hybrid hasn't tested any other charge. The valence-band top is the perfect cell's highest level, moved by r²SCAN's step from its k-point to the true top, and the gap of 1.0 eV is HSE06's by our DFT code. These values leave out spin–orbit coupling, which narrows the ground state's gap by 0.11 eV.", "As the Fermi level rises through the gap, the defect's charge goes from +1 to 0. (+1/0) lies 0.96 eV above the valence-band top and 0.01 eV below the conduction-band bottom. No negative state was found to be stable in the gap (though the crossing (0/−1) lies only 0.26 eV inside the conduction band).", "Counting from the valence-band top, the study from r²SCAN+rVV10's energies, in the same gap, has (+1/0) at 0.84 eV.", "At a charge of +1, it has 4 Te at 2.51 to 2.61 Å, where Ga had 4 Te at 2.58 to 2.69 Å. At a charge of 0, with one unpaired electron and 62% of the atoms' spin on one Si and two Te, it has 4 Te at 2.58 to 2.75 Å, where Ga had 4 Te at 2.58 to 2.69 Å."]}, "run_times": {"this_property": ["Our DFT code, r²SCAN single point, 2 runs (6 atoms): 7 s (48 k-points) and 25 s (192 k-points) on 4 vCPUs (Intel Xeon).", "Our DFT code, r²SCAN single point with band energies, 3 runs (6 atoms, 135 k-points): from 12 s (bands at 4 k-points) to 43 s (bands at 204 k-points) on 4 vCPUs (Intel Xeon 6975P-C), summing to 71 s.", "Our DFT code, HSE06 single point with band energies (6 atoms, 100 k-points, bands at 3 k-points): 87 s on 16 vCPUs (AMD EPYC).", "Our DFT code, HSE06 single point (6 atoms, 100 k-points): 37 s on 16 vCPUs (AMD EPYC 9R45).", "Our DFT code, r²SCAN DFPT permittivity and Born charges with their ground state (6 atoms, 48 k-points): 2.8 min on 4 vCPUs (AMD EPYC 9R45).", "Our DFT code, r²SCAN DFPT Γ-point phonons with their ground state (6 atoms, 48 k-points): 9.1 min on 4 vCPUs (AMD EPYC 9R45).", "pydefect, finite-size charge corrections, 15 runs: 2 to 3 s each on 4 vCPUs (AMD EPYC), summing to 31 s.", "Its runs, timed or not, include those on the perfect crystal, and the semilocal search for the defect's structures."]}}